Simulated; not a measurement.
{"formula": "K2Ta3WO12", "space_group": "R-3m", "property": "orbital make-up of the electronic states", "method": {"name": "r²SCAN, with Löwdin's projections of the states", "program": "our DFT code", "known_error": "In our tests on 61 crystals, our DFT code and VASP agreed within 0.05 eV on a centre and 1 point on a share nine times in ten, but another choice of orbitals often changes a share by 10 to 60% of itself, and typically moves a centre by 0.1 eV, or by 0.3 for an early metal's d and 0.7 for a metal's p."}, "notes": ["Our DFT code projects the states on free atoms' orbitals, made orthogonal by Löwdin's method, and our own script averages over energy, so counts and shares are approximate.", "A shell's centre is the mean energy of the middle 80% of its filled states, over all its element's atoms, and its marks are the means around their 10% and 90% points. Its count includes its share of the bonds, so a formally empty shell has one too.", "What a shell has below the lowest energy that is counted, as in the 2s bands of N, O and F, is left out, so its count can be short.", "Energies are from the Fermi level, and states are counted down to −12 eV, or −17 for K 3p. A shell may have gaps between its marks, so its centre is a mean and needn't be a level. Weight in a distant band can pull a mark far out, and the centre too.", "Densities of states are of both spins, and are converged to about 5%, except beside narrow peaks and in dips. Those at the Fermi level are averaged over about 0.1 eV, so beside a steep edge they take in its tail.", "The empty d shell of K isn't projected on, though those of Ca, Sr and Ba are. So the other atoms' figures take in part of that weight, and can read up to about a fifth higher than they would beside one of those three.", "The rest of the states lies in shells that aren't named, such as most elements' outer s, or in no orbital, as between the atoms. Most metals' empty p shells aren't projected on, so their neighbours' counts and shares take in part of that weight.", "These states are calculated without spin–orbit coupling, which would split Ta 5d and W 5d.", "The remaining notes are on the crystal's structure and ground state.", "Without a U, r²SCAN can turn an insulating oxide or halide with moments into a metal.", "r²SCAN can give a metal moments that are too large, or that the real one lacks, and can choose the wrong order."], "caution": "The crystal's structure or ground state is in some doubt; see the notes after the results.", "structure": {"cell": {"a": 7.374, "c": 17.951}, "sites": [["K", "6c", 0, 0, 0.3808], ["Ta", "9d", 0.5, 0, 0.5], ["W", "3a", 0, 0, 0], ["O", "18h", 0.1217, 0.8783, 0.9388], ["O", "18h", 0.1265, 0.8735, 0.1896]], "relaxed_in": "r²SCAN", "starting_structure": "a calculated one from the Alexandria database"}, "values": {"filled_shells": {"K 3p": {"electrons_per_atom": 6.0, "centre_eV": -12.13, "lower_mark_eV": -12.2, "upper_mark_eV": -12.1}, "Ta 5d": {"electrons_per_atom": 2.3, "centre_eV": -3.43, "lower_mark_eV": -5.1, "upper_mark_eV": -1.5}, "W 5d": {"electrons_per_atom": 3.0, "centre_eV": -4.16, "lower_mark_eV": -5.6, "upper_mark_eV": -1.9}, "O 2p": {"electrons_per_atom": 4.9, "centre_eV": -2.12, "lower_mark_eV": -4.7, "upper_mark_eV": -0.4}}, "states_at_the_fermi_level_per_eV_per_atom": 0.38, "mean_states_per_eV_per_atom_in_ranges_from_the_fermi_level": {"−1.5 to 0 eV": 0.93, "−0.3 to 0 eV": 0.67, "0 to 0.3 eV": 0.18, "0 to 1.5 eV": 0.037}, "shares_at_the_fermi_level_percent": {"O 2p": 97, "Ta 5d": 1, "the rest": 1}, "states_at_the_fermi_level_per_eV_per_atom_of_its_element": {"Ta 5d": 0.027, "W 5d": 0.016, "O 2p": 0.55}}, "ground_state": {"method": "r²SCAN", "program": "our DFT code", "energy_above_hull_meV_per_atom": 96, "magnetic_order": "ferromagnetic", "kind_of_order_is_decided_in_this_method": false}, "notes_on_the_results": {"notes": ["Within 1.5 eV of the Fermi level the density of states, per eV and atom and averaged over about 0.1 eV, is highest (1.40) at −0.50 eV. It stays above half of that from −1.23 to −0.18 eV. Within 1.5 eV of the Fermi level it is lowest (0.000) at the upper end of that range.", "The remaining notes are on the crystal's structure and ground state.", "The magnetic order is undecided, since a rougher run with opposed spins, which are slight within the atomic spheres, ended near or below parallel spins and wasn't followed up.", "The ground state's Fermi level lies about 0.2 eV below a gap of about 3.5 eV, with 1 hole between them for every 18 atoms."]}, "run_times": {"this_property": ["Our DFT code, r²SCAN single point with density of states (18 atoms, 6×6×6 k-mesh, 11×11×11 k-mesh for the density of states, spin-polarised): 87 s on 16 vCPUs (Intel Xeon)."]}}